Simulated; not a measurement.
{"subject": "Segregation of Sn to the coincidence interface of Cu(111) with Si-terminated 3C-SiC(111)", "series": ["Guests at the coincidence interface of Cu(111) with Si-terminated 3C-SiC(111), in which the guest changes", "Sn at the interfaces of Cu (fcc), in which the other material or the faces that meet changes"], "method": "Plane-wave PAW r²SCAN, at a cutoff of 450 eV, with no spin–orbit coupling, zero-point energy or entropy. The periodic cell has 163 sites and one guest for every 0.72 nm² of the interface, 9.1 Å from its images. Its size is fixed, and its second interface, whose atoms are held, is 14.4 Å away across the Cu. The learned potential PET-MAD proposed forms at the interface from 25 starts. r²SCAN relaxed 8 of those forms, mostly the likeliest to be lowest. The perfect crystal, in a cell of 108 sites, was searched likewise. The starts had the guest both on sites and in holes, and an atom that it replaces goes to the perfect crystal. A guest beside a vacancy wasn't tried, and a large one may lie lower there. Nor was it tried on the sites of the SiC or inside that, where it may lie lower. Relaxations ran to 0.015 eV/Å, looser than the program's default, on 6 k-points with a Gaussian smearing of 0.25 eV. Each energy is a single point on 34 k-points, at a smearing of 0.15 eV, with a search for lower electronic states, extrapolated to no smearing. In those the program solves a few k-points and interpolates to the rest, which isn't its default, and the search's trials take a coarser mesh. The other cells' meshes are about as dense. The other methods are such single points on r²SCAN's lowest structures, scaled to their own volume of Cu: PBEsol (390 eV, lengths × 0.9964) and RPBE (390 eV, lengths × 1.0269). Neighbours are an element's atoms up to 1.25 times as far as its nearest. A segregation energy is a form's energy less that of the guest's lowest form in the perfect crystal, so a negative one means that the interface binds it. Whether the guest would dissolve or precipitate isn't tested.", "known_errors": "In our tests on 6 cases at interfaces, twice the area moved the lowest segregation energy by 0.04 eV on average (8% of the mean size, and at most 0.11 eV), and the change in the work of separation by 0.07 eV on average (8% of the mean size, and at most 0.18 eV). Harder searches on other potentials found a form over 0.05 eV lower, in the bulk or at the interface, in none of 20 random cases, and on the faces in 4 of 20. None of those tests had a compound wire or SiO2. ", "lab_check": "Too few measurements could be compared to pass or fail our segregation energies at interfaces. Against the only one, a loosely measured enthalpy at Al's interface with Al₂O₃, r²SCAN bound the guest too weakly, by 57% of the measured size.", "clean_interface": {"method": "r²SCAN", "surface_cells_of_wire_and_partner": [13, 9], "angle_between_their_shortest_lattice_vectors_deg": 13.9, "wire_strain_percent": 0, "partner_principal_strains_percent": [-1.4, -1.4], "wire_thickness_A": 14.4, "partner_thickness_A": 10.3, "wire_atoms_in_a_full_layer": 13, "wire_atoms_added_at_the_interface": 0, "wires_outer_layers": [{"atoms": 13, "spacing_from_the_partners_first_layer_A": 2.2}], "pairs_across_the_interface": {"Cu-C": {"shortest_A": 2.81}, "Cu-Si": {"shortest_A": 2.33, "within_2.92_A": {"pairs_per_nm2": 26.4, "mean_A": 2.55}}}, "work_of_separation_J_m2": 3.3, "work_of_parting_one_layer_within_the_wire_J_m2": 2.95, "found_by": "learned potentials' searches over translations and the number of the wire's atoms, with the lowest forms relaxed in r²SCAN. The orientation and termination were chosen, and the interface was kept sharp."}, "in_the_perfect_crystal": [{"form": "in place of Cu", "r²SCAN": {"site_without_the_guest": {"neighbours": "12 Cu at a mean 2.53 Å", "Voronoi_volume_A3": 11.4}, "guest_to_neighbours_A": {"Cu": [2.62, 2.62, 2.62, 2.62, 2.62, 2.62, 2.62, 2.62, 2.62, 2.62, 2.62, 2.62]}, "guest_Voronoi_volume_A3": 12.7, "largest_move_of_the_host_A": 0.09, "guest_Bader_charge_e": 0.35, "guest_Hirshfeld_moment_muB": 0.0}, "PBEsol": {"guest_Hirshfeld_moment_muB": 0.0}, "RPBE": {"guest_Hirshfeld_moment_muB": 0.0}}], "at_the_interface": [{"form": "in place of Cu, 1.2 Å from the plane", "such_places_per_nm2": 1.39, "r²SCAN": {"site_without_the_guest": {"neighbours": "1 Si at a mean 2.33 Å and 9 Cu at a mean 2.52 Å", "Voronoi_volume_A3": 11.9}, "guest_to_neighbours_A": {"Si": [2.53], "Cu": [2.59, 2.59, 2.6, 2.61, 2.61, 2.61, 2.64, 2.64, 2.64], "C": [3.48, 3.49, 3.5]}, "guest_Voronoi_volume_A3": 13.8, "largest_move_of_the_host_A": 0.22, "guest_Bader_charge_e": 0.14, "guest_Hirshfeld_moment_muB": 0.0, "segregation_energy_eV": -0.29}, "PBEsol": {"guest_Hirshfeld_moment_muB": 0.0}, "RPBE": {"guest_Hirshfeld_moment_muB": 0.0}}, {"form": "in place of Cu, 1.2 Å from the plane", "such_places_per_nm2": 4.17, "r²SCAN": {"site_without_the_guest": {"neighbours": "1 Si at a mean 2.39 Å, 9 Cu at a mean 2.53 Å and 4 C at a mean 3.61 Å", "Voronoi_volume_A3": 12.3}, "guest_to_neighbours_A": {"Si": [2.56], "Cu": [2.57, 2.59, 2.6, 2.61, 2.62, 2.62, 2.63, 2.64, 2.66], "C": [3.37, 3.41, 3.77, 4.19]}, "guest_Voronoi_volume_A3": 13.8, "largest_move_of_the_host_A": 0.41, "guest_Bader_charge_e": 0.18, "guest_Hirshfeld_moment_muB": 0.0, "segregation_energy_eV": -0.12}}, {"form": "in place of Cu, 1.1 Å from the plane", "such_places_per_nm2": 4.17, "r²SCAN": {"site_without_the_guest": {"neighbours": "1 Si at a mean 2.38 Å, 9 Cu at a mean 2.53 Å and 3 C at a mean 3.47 Å", "Voronoi_volume_A3": 12.3}, "guest_to_neighbours_A": {"Cu": [2.56, 2.6, 2.6, 2.61, 2.62, 2.62, 2.63, 2.64, 2.66], "Si": [2.56], "C": [3.28, 3.57, 3.7]}, "guest_Voronoi_volume_A3": 13.8, "largest_move_of_the_host_A": 0.39, "guest_Bader_charge_e": 0.18, "guest_Hirshfeld_moment_muB": 0.0, "segregation_energy_eV": -0.1}}, {"form": "in place of Cu, 3.2 Å from the plane", "such_places_per_nm2": 4.17, "r²SCAN": {"site_without_the_guest": {"neighbours": "12 Cu at a mean 2.54 Å", "Voronoi_volume_A3": 11.6}, "guest_to_neighbours_A": {"Cu": [2.59, 2.59, 2.59, 2.59, 2.6, 2.62, 2.64, 2.65, 2.66, 2.67, 2.7, 2.71]}, "guest_Voronoi_volume_A3": 12.9, "largest_move_of_the_host_A": 0.16, "guest_Bader_charge_e": 0.34, "guest_Hirshfeld_moment_muB": 0.0, "segregation_energy_eV": -0.05}}, {"form": "in place of Cu, 3.2 Å from the plane", "such_places_per_nm2": 4.17, "r²SCAN": {"site_without_the_guest": {"neighbours": "12 Cu at a mean 2.54 Å", "Voronoi_volume_A3": 11.5}, "guest_to_neighbours_A": {"Cu": [2.58, 2.6, 2.6, 2.61, 2.61, 2.61, 2.63, 2.63, 2.64, 2.66, 2.67, 2.7]}, "guest_Voronoi_volume_A3": 12.8, "largest_move_of_the_host_A": 0.16, "guest_Bader_charge_e": 0.34, "guest_Hirshfeld_moment_muB": 0.0, "segregation_energy_eV": -0.02}}, {"form": "in place of Cu, 3.2 Å from the plane", "such_places_per_nm2": 1.39, "r²SCAN": {"site_without_the_guest": {"neighbours": "12 Cu at a mean 2.53 Å", "Voronoi_volume_A3": 11.5}, "guest_to_neighbours_A": {"Cu": [2.6, 2.6, 2.6, 2.6, 2.6, 2.6, 2.65, 2.65, 2.65, 2.65, 2.65, 2.65]}, "guest_Voronoi_volume_A3": 12.8, "largest_move_of_the_host_A": 0.13, "guest_Bader_charge_e": 0.34, "guest_Hirshfeld_moment_muB": 0.0, "segregation_energy_eV": -0.01}}, {"form": "in place of Cu, 3.2 Å from the plane (the tightest site)", "such_places_per_nm2": 4.17, "r²SCAN": {"site_without_the_guest": {"neighbours": "12 Cu at a mean 2.53 Å", "Voronoi_volume_A3": 11.4}, "guest_to_neighbours_A": {"Cu": [2.59, 2.6, 2.6, 2.6, 2.61, 2.62, 2.62, 2.62, 2.63, 2.63, 2.63, 2.67]}, "guest_Voronoi_volume_A3": 12.7, "largest_move_of_the_host_A": 0.17, "guest_Bader_charge_e": 0.33, "guest_Hirshfeld_moment_muB": 0.0, "segregation_energy_eV": 0.01}}, {"form": "in place of Cu, 1.1 Å from the plane (the roomiest site)", "such_places_per_nm2": 4.17, "r²SCAN": {"site_without_the_guest": {"neighbours": "9 Cu at a mean 2.54 Å, 3 Si at a mean 2.83 Å and 3 C at a mean 3.37 Å", "Voronoi_volume_A3": 12.4}, "guest_to_neighbours_A": {"Cu": [2.54, 2.58, 2.59, 2.61, 2.61, 2.61, 2.63, 2.66, 2.67], "Si": [2.77, 2.95, 3.21], "C": [3.27, 3.5, 3.65]}, "guest_Voronoi_volume_A3": 13.7, "largest_move_of_the_host_A": 0.18, "guest_Bader_charge_e": 0.31, "guest_Hirshfeld_moment_muB": 0.0, "segregation_energy_eV": 0.13}}], "lowest_form": {"segregation_energy_eV": {"r²SCAN": -0.29, "PBEsol": -0.19, "RPBE": -0.32}, "agreement": "The methods agree on the sign. In r²SCAN, PBEsol and RPBE the interface binds the guest. They span 0.13 eV, or 41% of the largest."}, "cohesion": {"method": "The cell is parted between its two materials by 13 Å of vacuum, with a dipole correction, and relaxed. The change in the work of separation is the guest's energy on the faces less that in its lowest form at the interface (Rice and Wang's measure), so a positive one strengthens it and a negative one embrittles it. This is ideal brittle parting, with no plasticity, and it matters only as far as the guest gathers there. r²SCAN relaxed 4 of the potential's forms on the faces. The two materials stay joined at the cell's second interface.", "lab_check": "This sort missed its lab check, of the sign of a guest's effect on adhesion. With the guest in the lowest form that counted on either face, r²SCAN (in some cases r²SCAN+rVV10) had the right sign in 12 of 13 cases where it lowers a measured adhesion, and in 6 of 11 where it raises one (3 of 11 before we found values on oxides' faces unsound, and stopped counting them). With the guest kept on the wire's face those were 9 of 13 and 9 of 11. Most of the measurements are loose, and a bare face can be far more reactive than a real one.", "doubts": ["Some of these results are doubtful; see the notes after them."], "with_the_guest_on_the_face_of_the_wire": {"form": "in place of Cu, 0.6 Å beyond the outermost plane of the face of Cu", "r²SCAN": {"site_without_the_guest": {"neighbours": "9 Cu at a mean 2.52 Å"}, "guest_off_that_site_A": 0.63, "guest_to_neighbours_A": {"Cu": [2.64, 2.64, 2.64, 2.64, 2.64, 2.64, 3.02, 3.02, 3.03]}, "largest_move_of_the_host_A": 0.07, "guest_Bader_charge_e": 0.22, "guest_Hirshfeld_moment_muB": 0.0, "change_in_work_function_eV": -0.11, "segregation_energy_eV": -1.5}, "PBEsol": {"guest_Hirshfeld_moment_muB": 0.0}, "RPBE": {"guest_Hirshfeld_moment_muB": 0.0}, "change_in_work_of_separation_eV_per_guest": {"r²SCAN": -1.21, "PBEsol": -1.23, "RPBE": -0.87}, "at_this_coverage": {"r²SCAN": {"J_m2": -0.27, "percent_of_the_clean_work": -8.2}}, "agreement": "The methods agree on the sign. In r²SCAN, PBEsol and RPBE it lowers the work of this parting, which isn't the easiest. They span 0.36 eV, or 29% of the largest."}, "with_the_guest_on_the_face_of_the_other_material": {"form": "added, 2.1 Å beyond the outermost plane of the face of SiC", "r²SCAN": {"guest_to_neighbours_A": {"Si": [2.68, 2.68, 2.68], "C": [2.8]}, "largest_move_of_the_host_A": 0.13, "guest_Bader_charge_e": 0.24, "guest_Hirshfeld_moment_muB": 0.4, "change_in_work_function_eV": -0.4, "segregation_energy_eV": -1.96}, "PBEsol": {"guest_Hirshfeld_moment_muB": 0.19}, "RPBE": {"guest_Hirshfeld_moment_muB": 0.23}, "change_in_work_of_separation_eV_per_guest": {"r²SCAN": -1.68, "PBEsol": -1.88, "RPBE": -1.63}, "at_this_coverage": {"r²SCAN": {"J_m2": -0.37, "percent_of_the_clean_work": -11.3}}, "agreement": "The methods agree on the sign. In r²SCAN, PBEsol and RPBE it lowers the work of separation of the interface. They span 0.25 eV, or 13% of the largest."}, "notes_on_the_results": {"doubts": ["In r²SCAN, PBEsol and RPBE, on the faces, the cell without the guest is magnetic, and the guest can change its moments.", "The clean Cu parts more easily within itself, so this isn't where the joint would break, and its own atoms may also gain by staying on the other face."]}}, "structure": {"about": "The lowest form at the interface, relaxed in r²SCAN, in Å, from the guest outwards. The interface is normal to z.", "cell": [[8.849, 2.189, 0.0], [-6.32, 6.568, 0.0], [0.0, 0.0, 24.691]], "atoms": "Sn 0.00 0.00 0.00; Si -0.01 0.00 2.53; Cu -1.32 0.74 -2.10; Cu 0.02 -1.52 -2.10; Cu 1.31 0.78 -2.10; Cu -1.23 -2.30 0.02; Cu 2.61 0.09 0.02; Cu -1.38 2.22 0.02; Cu 1.40 -2.24 0.02; Cu -2.64 -0.08 0.03; Cu 1.25 2.33 0.03; C 1.26 1.24 3.01; C 0.42 -1.72 3.01; C -1.72 0.48 3.01; Cu -2.50 -1.49 -2.03; Cu -0.04 2.91 -2.03; Cu 2.55 -1.42 -2.04; Si 2.93 0.73 2.31; Si -0.85 -2.92 2.31; Si -2.12 2.18 2.31; Si 2.11 -2.19 2.31; Si 0.82 2.93 2.31; Si -2.97 -0.75 2.31; Cu -3.79 2.15 0.19; Cu -0.01 1.46 -4.12; Cu -3.80 0.75 -2.01; Cu 1.27 -0.72 -4.12; Cu -1.26 -0.74 -4.12; Cu 1.26 -3.67 -2.01; Cu 2.55 2.92 -2.01; Cu 3.81 -2.15 0.12; Cu -2.58 2.96 -2.01; Cu -1.26 -3.71 -2.01; Cu 3.85 0.76 -2.01; C 3.36 -0.97 2.97; C -0.86 3.40 2.97; C -2.54 -2.44 2.97; Cu 2.55 1.46 -4.09; Cu -2.54 1.48 -4.09; Cu -0.01 -2.94 -4.10; Cu 5.08 -0.03 0.12; Cu -5.09 0.02 0.19; Si 1.26 1.23 4.89; Si 0.41 -1.72 4.89; Si -1.71 0.48 4.89; C -3.80 2.67 2.98; C -4.65 -0.25 2.98; Cu 1.26 3.62 -4.08; Cu -3.77 -0.72 -4.08; Cu 2.51 -2.90 -4.08; Cu -2.52 -2.94 -4.07; Cu -1.28 3.66 -4.07; Cu 3.81 -0.72 -4.07; Cu 5.06 -1.46 -1.97; Si 5.04 -1.46 2.29; Si -5.07 1.46 2.33; C 1.67 -0.49 5.50; C -0.44 1.70 5.50; C -1.28 -1.22 5.50; Si 3.36 -0.97 4.87; Si -0.86 3.40 4.87; Si -2.54 -2.44 4.87; Cu 0.00 0.00 -6.16; C 2.52 2.44 5.51; C 0.83 -3.41 5.51; C -3.39 0.97 5.51; Cu 1.26 2.18 -6.15; Cu 1.25 -2.19 -6.15; Cu -2.53 0.00 -6.14; Cu 2.54 0.00 -6.15; Cu -1.28 2.20 -6.14; Cu -1.27 -2.20 -6.14; Cu -6.28 2.21 0.18; Cu 6.29 -2.19 0.13; Cu -5.06 1.46 -4.09; Si -3.81 2.67 4.88; Si -4.65 -0.25 4.88; C 4.62 0.24 5.50; C 3.78 -2.68 5.50; Cu 3.78 -2.18 -6.13; Cu -3.80 2.20 -6.14; Si 1.67 -0.49 7.39; Si -0.44 1.70 7.39; Si -1.28 -1.22 7.39; C -6.76 1.95 2.98; Cu 5.06 0.00 -6.13; Cu -5.05 0.00 -6.14; C -0.01 0.00 8.01; Si 2.52 2.43 7.40; Si 0.83 -3.41 7.40; Si -3.39 0.97 7.40; Cu 1.26 0.73 -8.19; Cu -0.01 -1.46 -8.20; Cu -1.27 0.73 -8.19; Si -6.75 1.95 4.88; C 2.94 0.72 8.02; C 2.09 -2.19 8.02; C 0.83 2.91 8.02; C -0.86 -2.92 8.02; C -2.12 2.19 8.02; C -2.96 -0.73 8.02; Cu 2.52 -1.45 -8.20; Cu -0.02 2.92 -8.19; Cu -2.53 -1.47 -8.20; Si 3.78 -2.68 7.40; Si 4.62 0.24 7.40; C 6.73 -1.95 5.50; Cu 2.52 2.92 -8.18; Cu 1.25 -3.65 -8.18; Cu -3.80 0.73 -8.18; Cu 3.80 0.73 -8.20; Cu -1.28 -3.66 -8.20; Cu -2.54 2.93 -8.20; Cu 6.31 -2.20 -6.13; Cu -6.33 2.18 -6.14; C 5.04 -1.46 8.03; C -5.07 1.46 8.02; Cu 5.05 -1.46 -8.20; Si -0.01 0.00 9.90; Si 6.73 -1.95 7.40; Cu 1.26 -0.71 -10.25; Cu -0.03 1.45 -10.25; Cu -1.26 -0.74 -10.25; Si 2.94 0.73 9.92; Si 2.08 -2.19 9.92; Si 0.83 2.91 9.92; Si -0.86 -2.93 9.92; Si -2.13 2.19 9.92; Si -2.96 -0.72 9.92; Cu 2.54 1.46 -10.24; Cu -0.02 -2.94 -10.24; Cu -2.55 1.48 -10.24; C 1.25 1.20 10.54; C 0.39 -1.70 10.54; C -1.69 0.50 10.54; Cu 2.50 -2.89 -10.25; Cu 1.23 3.62 -10.25; Cu -3.77 -0.73 -10.24; Cu 3.80 -0.71 -10.27; Cu -1.30 3.65 -10.27; Cu -2.53 -2.94 -10.27; C 3.35 -0.98 10.55; C -0.85 3.40 10.55; C -2.54 -2.43 10.55; Si -5.07 1.46 9.92; Si 5.04 -1.46 9.94; C -4.64 -0.25 10.49; C -3.81 2.68 10.49; Cu -5.07 1.46 -10.23; Cu -0.01 0.00 -12.33; Cu 1.29 2.08 -12.28; Cu 1.13 -2.18 -12.28; Cu -2.47 0.09 -12.28; Cu 2.56 -0.03 -12.33; Cu -1.27 2.24 -12.33; Cu -1.33 -2.21 -12.33; C -6.76 1.94 10.49; Cu -3.84 2.28 -12.25; Cu 3.73 -2.14 -12.34; Cu -4.98 -0.01 -12.25; Cu 5.11 0.01 -12.34; Cu -6.39 2.11 -12.25; Cu 6.28 -2.26 -12.34"}, "run_times": ["relaxations with the learned potential PET-MAD, which propose the guest's sites, 3 runs (108 to 163 atoms): 125 to 282 s each on 16 vCPUs (AMD EPYC).", "r²SCAN relaxation, 14 runs (108 to 163 atoms): 87 to 368 s each on 8 vCPUs (AMD EPYC, Intel Xeon).", "r²SCAN single point, with a search for lower electronic states, in the DFT code, 9 runs (108 to 163 atoms): 354 to 1,070 s each on 16 vCPUs (AMD EPYC, Intel Xeon).", "r²SCAN single point, with a search for lower electronic states, in the DFT code, 4 runs (108 to 163 atoms): 37 to 91 s each on one H200.", "PBEsol stresses of the perfect crystal, for its lattice, in the DFT code (1 atoms): 4 s on 16 vCPUs (AMD EPYC).", "PBEsol single point, with a search for lower electronic states, in the DFT code, 2 runs (108 atoms): 428 to 553 s each on 8 vCPUs (AMD EPYC).", "RPBE stresses of the perfect crystal, for its lattice, in the DFT code (1 atoms): 5 s on 16 vCPUs (AMD EPYC).", "RPBE single point, with a search for lower electronic states, in the DFT code, 2 runs (108 atoms): 426 to 582 s each on 8 vCPUs (AMD EPYC).", "PBEsol single point, with a search for lower electronic states, in the DFT code (163 atoms): 491 s on 16 vCPUs (AMD EPYC).", "PBEsol single point, with a search for lower electronic states, in the DFT code, 3 runs (163 atoms): 23 to 76 s each on one H200.", "RPBE single point, with a search for lower electronic states, in the DFT code (163 atoms): 380 s on 16 vCPUs (AMD EPYC).", "RPBE single point, with a search for lower electronic states, in the DFT code, 3 runs (163 atoms): 25 to 73 s each on one H200.", "r²SCAN relaxation (163 atoms): 30 s on one H200.", "r²SCAN relaxation, 5 runs (163 to 164 atoms): 375 to 5,723 s each on 16 vCPUs (AMD EPYC, Intel Xeon).", "r²SCAN relaxation (163 atoms): 21 s on one H100.", "r²SCAN single point, with a search for lower electronic states, in the DFT code (164 atoms): 108 s on one H100.", "r²SCAN single point, with a search for lower electronic states, in the DFT code (164 atoms): 1,214 s on 32 vCPUs (Intel Xeon).", "PBEsol single point, with a search for lower electronic states, in the DFT code (164 atoms): 2,478 s on 32 vCPUs (Intel Xeon).", "RPBE single point, with a search for lower electronic states, in the DFT code (164 atoms): 1,587 s on 32 vCPUs (Intel Xeon)."]}